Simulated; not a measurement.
{"formula": "KMgZnCl5", "space_group": "C2/c", "property": "refractive index and optical absorption", "method": {"name": "r²SCAN+rVV10 by independent particles, moved to HSE06's gap, without excitons, local fields, phonons or spin–orbit coupling", "program": "dft", "known_error": "In our tests on 54 crystals with direct gaps over 1.2 eV, it missed the refractive index measured below the gap by 3% on average, while Abbe numbers were about a quarter too high, and absorption near the edge was often only half the measured."}, "notes": ["The onsets rest on HSE06's gap, which is too narrow in such halides, and leave out excitons, which lower a real edge and so take back part of that error. In our tests on five, that gap lay from 1.5 eV under the measured edge of absorption to 0.3 above it.", "The remaining notes are on the crystal's structure and ground state.", "The gap of a halide in r²SCAN+rVV10 is typically 25 to 35% too narrow, by our tests."], "structure": {"cell": {"a": 8.453, "b": 11.282, "c": 9.009, "beta": 111.94}, "sites": [["K", "4e", 0, 0.3447, 0.25], ["Mg", "4a", 0, 0, 0], ["Zn", "4e", 0, 0.6867, 0.25], ["Cl", "4e", 0, 0.073, 0.25], ["Cl", "8f", 0.1161, 0.2028, 0.6082], ["Cl", "8f", 0.1895, 0.4297, 0.9417]], "relaxed_in": "r²SCAN+rVV10", "starting_structure": "a calculated one from the Alexandria database"}, "values": {"refractive_index_at_long_wavelengths": 1.68, "electronic_permittivity": 2.82, "refractive_index_at_589_nm": 1.7, "refractive_index_at_589_nm_by_polarisation": {"at 3° from a": 1.69, "along b": 1.7, "nearly perpendicular to the ab plane": 1.71}, "birefringence_at_long_wavelengths": 0.02, "birefringence_at_589_nm": 0.022, "abbe_number": 47, "onset_of_direct_absorption_at_1_per_μm_eV": 6.1, "onset_above_band_gap_eV": 0.05, "onset_of_direct_absorption_at_10_per_μm_eV": 6.7, "direct_absorption_at_589_nm_per_μm": 0, "efficiency_of_an_ideal_solar_cell_0.5_μm_thick_by_direct_absorption_percent": 0.0}, "ground_state": {"method": "r²SCAN+rVV10", "program": "dft", "energy_above_hull_meV_per_atom": 9, "magnetic_order": "none"}, "notes_on_the_results": {"notes": ["Every transition is moved up by 0.82 eV, which makes the least direct gap 6.05 eV, as in HSE06. That is also its band gap, to within 0.02 eV.", "The transition across r²SCAN+rVV10's least direct gap, at Γ, is allowed: its Kane energy 2|p|²/m is 2.83 eV, as a mean over polarisations. That is summed over the 2 transitions within about 0.03 eV of the lowest. Another strong transition lies only 0.15 eV higher, and isn't counted.", "Some polarisation reaches 1 per μm at 6.05 eV, and at 6.20 eV all of them do, a spread of 0.15 eV. The first polarisation lies at 45° from a and the last at 25° from c, 88° apart.", "Up to 13 eV, the mean ε₂, smoothed by 0.1 eV, has peaks of 2.2 at 7.5 eV and 4.7 at 10.7 eV."]}, "run_times": {"this_property": ["HSE06 single point with band energies (16 atoms, 18 k-points, bands at 6 k-points): 15 s on 16 vCPUs (Intel Xeon).", "r²SCAN+rVV10 single point with independent-particle optics (16 atoms, 45 k-points, 139 bands, k·p interpolation between the k-points): 1.9 min on 4 vCPUs (Intel Xeon).", "r²SCAN+rVV10 single point with independent-particle optics (16 atoms, 45 k-points, 1 k-point for the optics, 42 empty bands): 50 s on 4 vCPUs (Intel Xeon).", "Together these used 15 vCPU-minutes."]}}